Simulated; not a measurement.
{"material": "amorphous Fe₇₅B₁₀P₁₀Co₅", "nominal_atomic_percent": {"B": 10.0, "Co": 5.0, "Fe": 75.0, "P": 10.0}, "how_its_cells_were_made": "The learned potential PET-OMat-S 1.0 cooled 4 melts of about 100 atoms (starting temperature 2400 to 2600 K) at 65 to 73 K/ps, with its pressure corrected to DFT's, to 45% of their starting temperature, and then to 300 K in a few ps. VASP, in r²SCAN at one k-point, with collinear spin from a ferromagnetic start, then relaxed each glass's atoms and volume at 0 K. So fast a quench leaves more disorder than a real glass has, and the composition may really crystallise or unmix.", "cell": "Number 1 of 4. One cell's values scatter about the glass's.", "atoms_in_the_cell": {"B": 9, "Co": 5, "Fe": 73, "P": 10}, "structure": {"method": "A learned potential's quench, relaxed in r²SCAN by VASP.", "cubic_cell_side_angstrom": 10.291, "positions_angstrom": {"B": [[1.31, 2.34, 1.17], [5.79, 6.43, 9.64], [1.31, 5.65, 6.96], [5.61, 9.96, 5.03], [2.49, 1.9, 10.2], [7.5, 8.84, 8.56], [6.17, 1.97, 1.57], [8.67, 1.5, 6.03], [1.64, 9.57, 8.65]], "Co": [[3.26, 6.04, 1.07], [2.07, 9.31, 2.16], [10.09, 6.58, 8.15], [8.23, 3.52, 5.58], [3.66, 2.32, 4.42]], "Fe": [[8.36, 7.4, 1.99], [3.84, 7.06, 9.35], [1.77, 2.97, 3.09], [8.39, 2.67, 7.9], [0.34, 0.93, 2.7], [6.2, 7.97, 5.11], [6.06, 9.43, 7.07], [9.72, 3.73, 3.46], [3.25, 10.08, 10.18], [7.85, 6.98, 9.52], [0.2, 1.16, 7.57], [9.85, 8.95, 8.83], [0.9, 0.42, 0.07], [5.93, 1.26, 3.59], [6.03, 4.38, 6.91], [3.48, 4.92, 3.26], [8.62, 7.74, 4.42], [2.87, 3.77, 0.72], [0.72, 4.67, 1.34], [7.29, 3.36, 2.66], [9.9, 5.47, 5.43], [7.03, 0.6, 9.25], [4.61, 2.94, 2.36], [1.67, 9.75, 6.52], [2.98, 1.22, 1.91], [5.64, 8.67, 9.48], [8.48, 1.64, 3.94], [4.9, 0.75, 8.42], [4.18, 9.8, 3.5], [9.93, 10.06, 5.25], [2.38, 3.51, 8.28], [3.45, 5.69, 7.21], [9.35, 4.64, 9.58], [4.04, 7.37, 3.22], [0.59, 2.81, 9.57], [6.51, 8.95, 2.95], [1.69, 5.53, 9.36], [7.9, 0.88, 1.62], [4.87, 6.16, 5.22], [3.66, 9.06, 7.98], [4.26, 2.73, 7.05], [2.57, 1.1, 8.32], [1.85, 4.06, 5.6], [7.61, 9.98, 5.09], [0.24, 2.22, 5.27], [3.85, 8.46, 5.67], [1.43, 6.97, 2.22], [6.28, 6.1, 3.19], [0.3, 7.72, 5.98], [8.04, 5.14, 1.21], [7.4, 2.8, 0.17], [7.31, 5.82, 5.4], [4.06, 0.51, 6.07], [5.98, 3.7, 4.56], [7.81, 9.11, 0.43], [5.48, 0.08, 1.1], [8.25, 7.8, 6.86], [1.69, 8.05, 10.14], [6.46, 1.62, 6.14], [1.91, 7.56, 7.72], [2.27, 6.51, 5.14], [8.25, 5.32, 7.45], [10.11, 8.95, 1.29], [4.43, 4.7, 9.17], [5.42, 4.9, 1.19], [0.06, 4.01, 7.42], [9.52, 2.68, 1.36], [2.09, 0.57, 4.32], [8.43, 10.29, 7.39], [4.65, 2.19, 10.28], [6.87, 4.76, 9.24], [5.91, 7.37, 1.19], [5.88, 6.87, 7.52]], "P": [[1.86, 8.58, 4.26], [8.82, 9.62, 3.06], [3.8, 8.31, 1.13], [1.16, 5.15, 3.63], [10.06, 6.7, 0.37], [6.09, 2.71, 8.48], [2.16, 1.88, 6.3], [8.49, 5.59, 3.47], [4.0, 4.26, 5.48], [9.17, 1.13, 9.64]]}}, "density": {"method": "The volume that VASP's r²SCAN gave after the learned potential's quench.", "known_error": "Against 31 measured amorphous metals it was 3% high on average, and its root-mean-square error in a change was 9%.", "g_per_cm3": 7.28}}